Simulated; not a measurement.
{"formula": "Li3BN2", "space_group": "P2_1/c", "property": "lattice thermal conductivity", "of": {"temperature_K": 300}, "method": {"name": "the phonons' Boltzmann equation with three-phonon, four-phonon and isotope scattering, and wave-like tunnelling between branches, on forces from r²SCAN", "program": "The DFT code, phono3py 4.13 and FourPhonon 1.3, with our own scripts for the force constants", "known_error": "In our test of r²SCAN near 300 K on 7 crystals with such strongly damped phonons, it was typically a factor of 1.4 from the measured value, and mostly too low."}, "notes": ["The crystal is taken as perfectly ordered, and any mixing of its elements on one kind of site, as in a solid solution, would usually lower the conductivity, and greatly if their masses differ widely.", "The conductivity is a mean over directions, for the perfect lattice as it is at 0 K, whether or not that survives to this temperature.", "The force constants were fitted to the forces in 70 randomly displaced supercells, with Born charges found by perturbation theory with r²SCAN.", "The strongest bonds set the cubic forces' share, which says little of a loosely held atom.", "The carriers' medians are weighted by the heat that each mode carries, and that of the free path needn't be the product of the other two. These medians follow whichever modes still carry the heat, so more scattering can raise them.", "Branches are counted from the lowest at each wavevector.", "The phonons' mesh has 315 wavevectors, and a listed mode's share of the heat is that of all its equivalent wavevectors together. The modes nearest Γ also stand for the longer waves that the mesh misses, so their shares, and those of the lowest frequencies, depend on the mesh. The four-phonon rates are sampled at random, so the lifetime and share of a mode that is scattered mostly that way can be far off.", "Tunnelling between branches is in the conductivity, and is left out of the shares of the heat and of the medians.", "An element's sites are numbered in the order in which the structure lists them.", "Wavevectors q are in the reciprocal axes of the conventional cell.", "The remaining notes are on the crystal's structure and ground state.", "The gap in r²SCAN is typically 20 to 30% too narrow, by our tests."], "caution": "Some of these results are doubtful; see the notes after them.", "values": {"conductivity_W_per_m_K": 2.7, "conductivity_by_axis_W_per_m_K": {"a": 3.0, "b": 2.0, "c": 2.8}, "principal_conductivities_W_per_m_K": [2.0, 2.7, 3.5], "isotopically_pure_conductivity_W_per_m_K": 2.8, "conductivity_in_100_nm_grains_W_per_m_K": 2.4, "conductivity_by_axis_within_one_100_nm_grain_W_per_m_K": {"a": 2.6, "b": 1.9, "c": 2.5}, "frequency_below_which_heat_is_carried_in_100_nm_grains_cm-1": {"50%": 98, "90%": 308}, "percent_of_heat_by_the_lowest_three_branches_in_100_nm_grains": 65, "lattice_thermal_diffusivity_mm2_per_s": 0.91, "isochoric_heat_capacity_MJ_per_m3_K": 3.0, "heat_carriers": {"median_free_path_nm": 9.1, "median_speed_km_per_s": 4.8, "median_lifetime_ps": 1.8, "percent_of_heat_capacity_that_carries_half_the_heat": 0.49}, "frequency_below_which_heat_is_carried_cm-1": {"50%": 83, "90%": 285}, "percent_of_heat_by_frequency_cm-1": {"0 to 50": 19, "50 to 100": 40, "100 to 150": 15, "150 to 200": 7, "200 to 250": 7, "250 to 300": 4, "300 to 350": 3, "350 to 400": 2, "over 400": 4}, "percent_of_heat_by_branch": {"1": 22, "2": 24, "3": 25, "4": 3, "5": 3, "6": 1, "7 to 72": 22}, "modes_that_carry_the_most_heat": [{"branch": 3, "at": "q = (1/9, 0, 0)", "equivalent_wavevectors": 2, "frequency_cm-1": 75, "speed_km_per_s": 9.4, "lifetime_ps": 6.7, "percent_of_heat": 6.0}, {"branch": 3, "at": "q = (0, 0, 1/7)", "equivalent_wavevectors": 2, "frequency_cm-1": 63, "speed_km_per_s": 8.0, "lifetime_ps": 7.0, "percent_of_heat": 4.4}, {"branch": 2, "at": "q = (0, 0, 1/7)", "equivalent_wavevectors": 2, "frequency_cm-1": 40, "speed_km_per_s": 5.3, "lifetime_ps": 14, "percent_of_heat": 4.0}, {"branch": 2, "at": "q = (1/9, 0, −1/7)", "equivalent_wavevectors": 2, "frequency_cm-1": 49, "speed_km_per_s": 5.6, "lifetime_ps": 10, "percent_of_heat": 3.3}, {"branch": 1, "at": "q = (0, 0, 1/7)", "equivalent_wavevectors": 2, "frequency_cm-1": 34, "speed_km_per_s": 5.4, "lifetime_ps": 11, "percent_of_heat": 3.1}, {"branch": 3, "at": "q = (0, 1/5, 1/7)", "equivalent_wavevectors": 4, "frequency_cm-1": 94, "speed_km_per_s": 7.4, "lifetime_ps": 2.6, "percent_of_heat": 3.0}, {"branch": 2, "at": "q = (1/9, 1/5, −1/7)", "equivalent_wavevectors": 4, "frequency_cm-1": 71, "speed_km_per_s": 5.5, "lifetime_ps": 4.8, "percent_of_heat": 2.9}, {"branch": 3, "at": "q = (1/9, 0, −1/7)", "equivalent_wavevectors": 2, "frequency_cm-1": 64, "speed_km_per_s": 7.5, "lifetime_ps": 4.1, "percent_of_heat": 2.4}], "heat_capacity_weighted_anharmonic_linewidth_percent_of_frequency": 4.8, "cubic_forces_at_classical_thermal_displacements_percent_of_harmonic": 19, "four_phonon_percent_of_heat_carrying_phonons_scattering": 20, "tunnelling_percent_of_conductivity": 32}, "structure": {"cell": {"a": 5.105, "b": 7.039, "c": 6.722, "beta": 112.85}, "sites": [["Li", "4e", 0.2428, 0.2078, 0.3136], ["Li", "4e", 0.2487, 0.5126, 0.1247], ["Li", "4e", 0.2503, 0.5167, 0.5012], ["B", "4e", 0.2851, 0.6803, 0.8239], ["N", "4e", 0.0652, 0.5618, 0.7813], ["N", "4e", 0.4938, 0.2032, 0.1338]], "relaxed_in": "r²SCAN", "starting_structure": "a calculated one from the Materials Project"}, "ground_state": {"method": "r²SCAN", "program": "dft", "energy_above_hull_meV_per_atom": 0, "magnetic_order": "none"}, "notes_on_the_results": {"notes": ["The direction of the lowest principal value lies along b.", "The conductivity would be 22% higher without four-phonon scattering, and unchanged in the relaxation-time approximation.", "Our own correction for the longest sound waves, which phono3py's mesh samples poorly, gives 12% of the conductivity.", "The grains' walls are taken to scatter every phonon. The conductivity in grains includes 0.86 W/(m K) of tunnelling, which was calculated again with the walls' scattering added to the modes' widths. The values by axis within one grain include tunnelling.", "Tunnelling isn't calculated again for the mean values without four-phonon scattering and with one isotope of each element, but is held at 0.86 W/(m K).", "By the fitted force constants, the lowest optical mode at Γ is 145 cm⁻¹, with 46% of its kinetic energy on Li (30% on Li3 and 11% on Li2) and 45% on N (41% on N1); and the lowest mode of the waves that double the cell, at q = (1/2, 0, 0), is 97 cm⁻¹, with 65% of its kinetic energy on N (57% on N2), 25% on Li and 10% on B. A mode can be low because its atoms are heavy, so these shares needn't show which atom is held most loosely.", "At 300 K its phonons are strongly damped. Heat then also shifts their frequencies, which is left out, and can change the value by a third or more.", "A separate calculation of its harmonic spectrum, by frozen waves, found no imaginary mode at its own wavevectors."]}, "run_times": {"this_property": ["Drawing of randomly displaced supercells: 3 s on 4 vCPUs (AMD EPYC).", "r²SCAN single point, 70 runs: from 5 s (72 atoms, 6 k-points) to 22 s (120 atoms, 2×2×2 k-mesh) on 16 vCPUs, summing to 9.7 min.", "r²SCAN single point, 4 runs: from 7 s to 13 s (both of those: 96 atoms, 2 k-points) on 4 vCPUs (AMD EPYC), summing to 38 s.", "r²SCAN DFPT permittivity and Born charges with their ground state (24 atoms, 48 k-points, further k-points of its own for the field's response): 12 s on 16 vCPUs (AMD EPYC).", "phono3py and FourPhonon, phonon Boltzmann transport with three-phonon scattering and randomly sampled four-phonon processes, after a fit of force constants to given forces (24 atoms, 315 three-phonon q-points): 7.4 min on 16 vCPUs (AMD EPYC).", "Together these used 4.7 vCPU-hours."]}}